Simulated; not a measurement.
{"formula": "Zr3O3N2", "space_group": "Cmc2_1", "property": "lattice thermal conductivity", "of": {"temperature_K": 600}, "method": {"name": "the phonons' Boltzmann equation with three-phonon, four-phonon and isotope scattering, and wave-like tunnelling between branches, on forces from r²SCAN", "program": "The DFT code, phono3py 4.13 and FourPhonon 1.3, with our own scripts for the force constants", "known_error": "In our test of r²SCAN near 300 K on 7 crystals with such strongly damped phonons, it was typically a factor of 1.4 from the measured value, and mostly too low."}, "notes": ["The crystal is taken as perfectly ordered, and any mixing of its elements on one kind of site, as in a solid solution, would usually lower the conductivity, and greatly if their masses differ widely.", "The conductivity is a mean over directions, for the perfect lattice as it is at 0 K, whether or not that survives to this temperature.", "The force constants were fitted to the forces in 86 randomly displaced supercells, with Born charges found by perturbation theory with r²SCAN.", "The strongest bonds set the cubic forces' share, which says little of a loosely held atom.", "The carriers' medians are weighted by the heat that each mode carries, and that of the free path needn't be the product of the other two. These medians follow whichever modes still carry the heat, so more scattering can raise them.", "Branches are counted from the lowest at each wavevector.", "The phonons' mesh has 550 wavevectors, and a listed mode's share of the heat is that of all its equivalent wavevectors together. The modes nearest Γ also stand for the longer waves that the mesh misses, so their shares, and those of the lowest frequencies, depend on the mesh.", "Tunnelling between branches is in the conductivity, and is left out of the shares of the heat and of the medians.", "An element's sites are numbered in the order in which the structure lists them.", "Wavevectors q are in the reciprocal axes of the conventional cell. After ≡ comes the shortest equivalent one.", "The remaining notes are on the crystal's structure and ground state.", "The gap in r²SCAN is typically 20 to 30% too narrow, by our tests."], "caution": "Some of these results are doubtful; see the notes after them.", "structure": {"cell": {"a": 3.966, "b": 10.741, "c": 10.794}, "sites": [["Zr", "4a", 0, 0.1352, 0], ["Zr", "4a", 0, 0.1372, 0.3839], ["Zr", "4a", 0, 0.1841, 0.69], ["O", "4a", 0, 0.0433, 0.822], ["O", "4a", 0, 0.245, 0.1793], ["O", "4a", 0, 0.308, 0.5203], ["N", "4a", 0, 0.048, 0.5524], ["N", "4a", 0, 0.2924, 0.8636]], "relaxed_in": "r²SCAN", "starting_structure": "a calculated one from the Materials Project"}, "values": {"conductivity_W_per_m_K": 4.8, "conductivity_by_axis_W_per_m_K": {"a": 5.4, "b": 4.0, "c": 5.0}, "isotopically_pure_conductivity_W_per_m_K": 4.8, "conductivity_in_100_nm_grains_W_per_m_K": 3.7, "conductivity_by_axis_within_one_100_nm_grain_W_per_m_K": {"a": 4.2, "b": 3.0, "c": 3.8}, "frequency_below_which_heat_is_carried_in_100_nm_grains_cm-1": {"50%": 87, "90%": 303}, "percent_of_heat_by_the_lowest_three_branches_in_100_nm_grains": 62, "lattice_thermal_diffusivity_mm2_per_s": 1.8, "isochoric_heat_capacity_MJ_per_m3_K": 2.66, "heat_carriers": {"median_free_path_nm": 25, "median_speed_km_per_s": 3.5, "median_lifetime_ps": 6.2, "percent_of_heat_capacity_that_carries_half_the_heat": 0.8}, "frequency_below_which_heat_is_carried_cm-1": {"50%": 72, "90%": 244}, "percent_of_heat_by_frequency_cm-1": {"0 to 50": 30, "50 to 100": 39, "100 to 150": 12, "150 to 200": 5, "200 to 250": 5, "250 to 300": 2, "300 to 350": 2, "350 to 400": 1, "over 400": 4}, "percent_of_heat_by_branch": {"1": 32, "2": 23, "3": 17, "4": 4, "5": 3, "6": 1, "7 to 48": 20}, "modes_that_carry_the_most_heat": [{"branch": 2, "at": "q = (1/11, 1/5, 1/5)", "equivalent_wavevectors": 8, "frequency_cm-1": 47, "speed_km_per_s": 4.1, "lifetime_ps": 20, "percent_of_heat": 3.1}, {"branch": 1, "at": "q = (0, 1/5, 1/5)", "equivalent_wavevectors": 4, "frequency_cm-1": 30, "speed_km_per_s": 3.7, "lifetime_ps": 45, "percent_of_heat": 2.9}, {"branch": 2, "at": "q = (1/11, 0, 0)", "equivalent_wavevectors": 2, "frequency_cm-1": 31, "speed_km_per_s": 3.9, "lifetime_ps": 55, "percent_of_heat": 2.8}, {"branch": 1, "at": "q = (1/11, 0, 0)", "equivalent_wavevectors": 2, "frequency_cm-1": 17, "speed_km_per_s": 2.6, "lifetime_ps": 98, "percent_of_heat": 2.3}, {"branch": 1, "at": "q = (0, 0, 1/5)", "equivalent_wavevectors": 2, "frequency_cm-1": 26, "speed_km_per_s": 4.1, "lifetime_ps": 53, "percent_of_heat": 2.3}, {"branch": 2, "at": "q = (0, 1/5, 1/5)", "equivalent_wavevectors": 4, "frequency_cm-1": 40, "speed_km_per_s": 4.4, "lifetime_ps": 24, "percent_of_heat": 2.2}, {"branch": 3, "at": "q = (1/11, 1/5, 0)", "equivalent_wavevectors": 4, "frequency_cm-1": 69, "speed_km_per_s": 6.7, "lifetime_ps": 8.5, "percent_of_heat": 2.0}, {"branch": 3, "at": "q = (1/11, 0, 1/5)", "equivalent_wavevectors": 4, "frequency_cm-1": 73, "speed_km_per_s": 6.9, "lifetime_ps": 7.6, "percent_of_heat": 1.9}], "heat_capacity_weighted_anharmonic_linewidth_percent_of_frequency": 4.3, "cubic_forces_at_classical_thermal_displacements_percent_of_harmonic": 18, "four_phonon_percent_of_heat_carrying_phonons_scattering": 14, "tunnelling_percent_of_conductivity": 14}, "ground_state": {"method": "r²SCAN", "program": "dft", "energy_above_hull_meV_per_atom": 67, "magnetic_order": "none"}, "notes_on_the_results": {"notes": ["The conductivity would be 16% higher without four-phonon scattering, and unchanged in the relaxation-time approximation.", "Our own correction for the longest sound waves, which phono3py's mesh samples poorly, gives 12% of the conductivity.", "The grains' walls are taken to scatter every phonon. The conductivity in grains includes 0.67 W/(m K) of tunnelling, which was calculated again with the walls' scattering added to the modes' widths. The values by axis within one grain include tunnelling.", "Tunnelling isn't calculated again for the mean values without four-phonon scattering and with one isotope of each element, but is held at 0.67 W/(m K).", "By the fitted force constants, the lowest optical mode at Γ is 106 cm⁻¹, moving the atoms mostly along a, with 76% of its kinetic energy on Zr (42% on Zr2 and 30% on Zr1) and 17% on O (15% on O1); and the lowest mode of the waves that double the cell, at the zone-boundary point q = (1, 0, 0) ≡ (0, 1, 0), is 54 cm⁻¹, moving the atoms mostly along a, with 83% of its kinetic energy on Zr (30% on Zr3 and 27% on Zr1) and 11% on O. A mode can be low because its atoms are heavy, so these shares needn't show which atom is held most loosely.", "At 600 K its phonons are strongly damped. Heat then also shifts their frequencies, which is left out, and can change the value by a third or more.", "A separate calculation of its harmonic spectrum, by frozen waves, found no imaginary mode at its own wavevectors.", "The remaining notes are on the crystal's structure and ground state.", "Another structure of this formula, one from the Materials Project in space group Cm, lies 64 meV per atom below the crystal."]}, "run_times": {"this_property": ["Drawing of randomly displaced supercells: 2 s on 4 vCPUs (AMD EPYC).", "r²SCAN single point, 16 runs: from 19 s to 29 s (both of those: 80 atoms, 2 k-points) on 4 vCPUs (AMD EPYC), summing to 6.2 min.", "r²SCAN single point, 74 runs: from 7 s (80 atoms, 3 k-points) to 24 s (80 atoms, 2×2×2 k-mesh) on 16 vCPUs, summing to 15 min.", "r²SCAN DFPT permittivity and Born charges with their ground state (16 atoms, 48 k-points, further k-points of its own for the field's response): 16 s on 16 vCPUs (AMD EPYC).", "phono3py and FourPhonon, phonon Boltzmann transport with three-phonon scattering and randomly sampled four-phonon processes, after a fit of force constants to given forces (16 atoms, 550 three-phonon q-points): 9.3 min on 16 vCPUs (AMD EPYC).", "Together these used 7.0 vCPU-hours."]}}